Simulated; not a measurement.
{"formula": "WRh2Pt2", "space_group": "C2/m", "property": "electric field gradients and quadrupole couplings", "method": {"name": "r²SCAN", "program": "dft", "known_error": "These runs use's own PAW data, which differ from the ground state's."}, "notes": ["The gradients are for atoms at rest. Vzz is the tensor's principal value of largest size.", "Spin–orbit coupling is left out, which can move the gradients at and beside W and Pt. In our tests it moved some heavy elements' by next to nothing, and Bi's in Bi₂Se₃ by over half.", "We haven't compared a gradient at W and Pt with measurement, so the known error doesn't cover it."], "caution": "Some of these results are doubtful; see the notes after them.", "values": {"sites": {"W": {"Vzz_1e21_V_per_m2": 1.69, "asymmetry": 0.06}, "Rh": {"Vzz_1e21_V_per_m2": -3.48, "asymmetry": 0.41}, "Pt": {"Vzz_1e21_V_per_m2": -3.95, "asymmetry": 0.1, "Vzz_axis": "at 32° to its shortest bond (to Rh)"}}}, "structure": {"cell": {"a": 8.67, "b": 3.864, "c": 6.144, "beta": 134.65}, "sites": [["W", "2a", 0, 0, 0], ["Rh", "4i", 0.3927, 0, 0.1865], ["Pt", "4i", 0.2035, 0, 0.6027]], "relaxed_in": "r²SCAN", "starting_structure": "a calculated one from the Alexandria database"}, "ground_state": {"method": "r²SCAN", "program": "dft", "energy_above_hull_meV_per_atom": 49, "magnetic_order": "none"}, "notes_on_the_results": {"notes": ["By Löwdin's projections in the DFT code, Pt's d orbitals hold 8.87 electrons, and dxy + dx²−y² − (dxz + dyz)/2 − dz² is −0.01, with z along the axis of Vzz. These counts move charge from anions to cations, so they compare only between sites with like neighbours, and to about 0.03 electron. A positive imbalance makes Vzz more positive, but uneven p orbitals, which aren't counted, often outweigh it.", "The gradient at Pt is what is left of large parts that cancel.", "At W and Rh, a coarser mesh of k-points may change the gradient by up to a quarter, or by 0.04 × 10²¹ V/m² where it is small."]}, "run_times": {"this_property": ["r²SCAN single point with electric field gradients (5 atoms, 5,625 k-points): 55 s on 16 vCPUs (Intel Xeon).", "r²SCAN single point with electric field gradients on a coarser k-mesh as a check (5 atoms, 2,592 k-points): 48 s on 4 vCPUs (Intel Xeon).", "r²SCAN single point (5 atoms, 1,215 k-points): 55 s on 4 vCPUs (Intel Xeon).", "Together these used 22 vCPU-minutes."]}}